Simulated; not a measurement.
{"formula": "Y3Pt8Ag", "space_group": "R3m", "property": "plasma frequency and Fermi velocity", "method": {"name": "r²SCAN", "program": "The DFT code and BoltzTraP2 26.3.1", "known_error": "In our tests on 28 metals, its plasma frequencies missed the measured ones by 13% in the median and were mostly too high, most of all in the magnets Fe and FeSn, at 1.7 and 2.6 times the measured."}, "notes": ["BoltzTraP2 interpolated the bands from 290 irreducible k-points. The sums over the Fermi surface are at 300 K, without spin–orbit coupling. The plasma frequency is Drude's, unscreened. All electrons are taken to have one mean free path λ, which isn't calculated. Correlations that make electrons heavier are left out."], "values": {"plasma_frequency_eV": 4.0, "rms_fermi_velocity_1e5_m_per_s": 4.75, "resistivity_times_mean_free_path_1e-16_ohm_m2": 15.3, "lowest_plasma_frequency_eV": 3.93, "highest_plasma_frequency_eV": 4.13, "resistivity_times_mean_free_path_along_best_axis_1e-16_ohm_m2": 15.1, "resistivity_times_mean_free_path_along_worst_axis_1e-16_ohm_m2": 15.4}, "structure": {"cell": {"a": 5.366, "c": 26.394}, "sites": [["Y", "3a", 0, 0, 0], ["Y", "3a", 0, 0, 0.13], ["Y", "3a", 0, 0, 0.5182], ["Pt", "3a", 0, 0, 0.3198], ["Pt", "3a", 0, 0, 0.8199], ["Pt", "9b", 0.1665, 0.8335, 0.4042], ["Pt", "9b", 0.1682, 0.8318, 0.9026], ["Ag", "3a", 0, 0, 0.637]], "relaxed_in": "r²SCAN", "starting_structure": "a calculated one from the Alexandria database"}, "ground_state": {"method": "r²SCAN", "program": "dft", "energy_above_hull_meV_per_atom": 2, "magnetic_order": "none"}, "notes_on_the_results": {"notes": ["The plasma frequency is 3.93 eV in the ab plane and 4.13 along c, with a root mean square of 4.00. On their own k-mesh, these sums have 0.50 states per eV and atom at the Fermi level.", "The resistivity times λ is 15.4 × 10⁻¹⁶ Ω m² in the ab plane and 15.1 along c, with a harmonic mean of 15.3."]}, "run_times": {"this_property": ["r²SCAN single point with band energies (12 atoms, 242 k-points, bands at 48 k-points): 81 s on 4 vCPUs (Intel Xeon).", "r²SCAN single point with band energies, 4 runs (12 atoms, 242 k-points): from 26 s (bands at 98 k-points) to 53 s (bands at 320 k-points) on 16 vCPUs (Intel Xeon), summing to 3.0 min.", "BoltzTraP2, band interpolation and Boltzmann transport, 3 runs (12 atoms, 8 bands): from 3 s (48 irreducible k-points) to 5 s (290 irreducible k-points) on 4 vCPUs (Intel Xeon), summing to 11 s.", "Together these used 55 vCPU-minutes."]}}